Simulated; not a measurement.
{"formula": "NbSi2", "space_group": "P6_222", "property": "relaxed structure and ground state", "method": {"name": "HSEsol", "program": "dft", "in_general": "The crystal is relaxed with density functional theory in a plane-wave PAW code, using HSEsol, a hybrid of PBEsol with a quarter of exact exchange at short range, with spin. DFT starts from a learned potential's guess (PET-MAD or PET-OMat) where that lies near the starting structure, and from the starting structure too where the guess goes far. A few collinear magnetic orders are tried wherever a moment survives, and the relaxation keeps the starting symmetry unless such an order lowers it. All this is at 0 K, for perfectly ordered crystals, without zero-point energy, spin–orbit coupling, a Hubbard U or long-range dispersion forces. Here r²SCAN relaxes each crystal first and searches its magnetic orders. HSEsol then relaxes it again on a coarser k-mesh, and its energy is corrected to the usual mesh by the change that r²SCAN shows between the two. In HSE06, where we tested it, that leaves an error of about 2 meV per atom in an insulator, and up to 20 in a metal. Where both functionals give a crystal no moments and a gap of over 0.15 eV, and r²SCAN shows that the coarser mesh displaces its structure, that is corrected in the same way.", "caveats": ["HSEsol keeps HSE06's screening length, which HSE06's authors chose partly by its agreement with 13 solids' measured band gaps."]}, "notes": ["HSEsol began from r²SCAN's result, and ran on a coarser k-mesh. Its energy is corrected to the usual mesh by the change that r²SCAN shows between the two, which in a metal leaves it uncertain by 5 to 20 meV per atom."], "structure": {"cell": {"a": 4.751, "c": 6.539}, "sites": [["Nb", "3c", 0.5, 0, 0], ["Si", "6i", 0.1592, 0.3184, 0]], "relaxed_in": "HSEsol", "starting_structure": "a measured one from the Crystallography Open Database", "before_relaxation": {"space_group": "P6_222", "cell": {"a": 4.797, "c": 6.592}, "sites": [["Nb", "3c", 0.5, 0, 0], ["Si", "6i", 0.1593, 0.3186, 0]]}}, "values": {"volume_Å3_per_atom": 14.2, "density_g_per_cm3": 5.81, "formation_energy_eV_per_atom": -0.682, "band_gap_eV": 0.0, "magnetic_order": "none"}, "measured": ["Measured at an unlisted temperature: a = 4.797 Å and c = 6.592 Å (Materials Research Society Symposia Proceedings 646 N4.3.1, 2001; COD 1532204). The relaxed volume is 2.7% smaller. In the measured cell, the relaxed fractional coordinates put every atom within 0.01 Å of its measured place."], "notes_on_the_results": {"notes": ["Relaxed NbSi₂: space group P6_222, 9 atoms in the primitive cell, 14.20 Å³ per atom, 5.81 g/cm³", "Neighbours: Nb has 10 Si (4 at 2.59, 4 at 2.71 and 2 at 2.80 Å) and 4 Nb at 3.22 Å. Si has 5 Si (2 at 2.54, 1 at 2.62 and 2 at 2.81 Å) and 5 Nb (2 at 2.59, 2 at 2.71 and 1 at 2.80 Å).", "Formation energy: −0.682 eV per atom, from bcc Nb (space group Im-3m) and Si (space group Fd-3m).", "Magnetism: no moments. No lower state with moments came from a search in r²SCAN, or from a start with high spins in HSEsol.", "r²SCAN had relaxed the crystal to 14.56 Å³ per atom.", "Band gap (HSEsol): none, so it is a metal."]}, "run_times": {"this_calculation": ["r²SCAN single point, 7 runs (9 atoms): from 3 s (108 k-points) to 12 s (968 k-points) on 4 vCPUs, summing to 65 s.", "r²SCAN relaxation (9 atoms, 384 k-points, 4 steps): 10 s on 4 vCPUs (AMD EPYC).", "HSEsol single point, 3 runs (9 atoms, 108 k-points): from 16 s to 51 s (spin-polarised) on 16 vCPUs, summing to 98 s.", "HSEsol relaxation (9 atoms, 108 k-points, 5 steps): 62 s on 16 vCPUs (AMD EPYC).", "Together these used 48 vCPU-minutes."]}}